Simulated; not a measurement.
{"step": "CH3CHCH3* → CH3CHCH2* + H*", "face": "Al₃Ti(110)", "about": "Part of a network of reactions for the thermal atomic layer deposition of Al3Ti on itself. The slab was cut from the crystal at rev-vdW-DF2's lattice (a = 3.833, c = 8.610 Å), and is 8.1 Å thick, with its lowest 57% of atoms held and Al outermost. In rev-vdW-DF2 it had the lowest surface energy of 23 endings of 9 low-index faces that aren't polar, each in its smallest cell, at chemical potentials midway between those of the film's equilibria with its two neighbouring solids. In rev-vdW-DF2's tests of this slab with Cl, CO and an adatom, a finer k-mesh than the energies' moved an energy of adsorption by up to 0.03 eV (1.9%), a wider cell (where the site was the same) by 0.007 eV (0.5%), and more held layers by 0.07 eV (4.5%), where the percentages are of those energies' mean size.", "method": "Plane-wave PAW DFT in our DFT code. rev-vdW-DF2 made the structures and vibrations, from starts that learned potentials proposed, and r²SCAN+rVV10, optB88-vdW and RPBE are single points on those structures. optB88-vdW is close kin to rev-vdW-DF2, so their agreement shows little, and RPBE has no dispersion, so it binds large fragments too weakly. A star marks what is adsorbed. Each fragment is alone in its cell on a clean face, where a film that grows is crowded and rough. Energies are electronic, with no zero-point energy unless they say so. The slab is Al66Ti18, with its lowest 48 atoms held, in a cell of 1.40 nm² by 25 Å, with a dipole correction. Its k-mesh is 2×2 shifted for structures and 3×3 shifted for energies, which are extrapolated from a Gaussian smearing of 0.2 eV. Each energy had a search for lower electronic states. rev-vdW-DF2's also tested for a magnet, and the other methods have spin only where it found one. Wavenumbers are with the slab held still, so by the reduced mass the stretch of a bond to one of its atoms is too low, by up to about half where that atom is much the lighter. Reactants and products are each at their lowest found, and apart, from runs that aren't among those timed here. Atoms count as bonded within 1.22 times the sum of their covalent radii plus 0.1 Å, and hollows of different stacking aren't told apart.", "search": "The learned potential PET-MAD began 18 scans and 40 guesses with the bonds half made, and refined the lowest, which it also tried at 24 other places. Another learned potential climbed from 32 copies of the lowest tops. DFT tried 4 of the lowest paths, and a lower one may exist. Moves between sites and conformers are taken to be faster than the step. One calculator jumped between all these structures, which is the likely cause of any warning on its trajectory's energy.", "known_errors": ["Against 15 barriers of small molecules on Ru, Rh, Ir and NiAl, derived from measurements (three are those of functionals that match molecular beams, one of them RPBE), the mean absolute error was 0.41 eV (46% of the mean size) in rev-vdW-DF2, 0.50 (55%) in r²SCAN+rVV10, 0.35 (39%) in optB88-vdW and 0.16 (18%) in RPBE. On average rev-vdW-DF2 put the 7 from the gas 0.56 eV (77%) too low, the 5 splittings on the surface 0.29 eV (31%) too low and the 3 recombinations 0.28 eV (22%) too high. In rev-vdW-DF2, 29 differences between them of over 0.2 eV (0.87 on average) were 58% off, and 86% had the right sign. So rev-vdW-DF2 missed our pass mark (0.2 eV and 25%, with differences under 50% off and 85% right in sign). RPBE met it. Trends between faces are barely tested. No measured case had a halogen, a precursor or a large ligand, or was on Mo or a silicide.", "A random 162 steps were searched again on PET-MAD alone, about three times as hard and from another seed. In rev-vdW-DF2 its top was over 0.1 eV lower (about 14% of a typical barrier) in 24, and that much higher in 11. Only 10 of the lower ones were converged saddles that lead to the products, and those were at most 0.5 eV lower.", "As a test of the program alone, VASP made r²SCAN+rVV10 single points on the same structures for 1099 steps of smaller fragments without spin. Its barriers differed from our DFT code's by a mean 0.004 eV (0.6% of their mean size), and by at most 0.03."], "outcome": "The top is a saddle that was converged on DFT's forces, with a negative curvature along its mode. DFT relaxations from its two sides gave the structures before and after it. Those could stop at 0.05 eV/Å, so either may be a shelf and no true minimum.", "top_above_the_reactants_eV": {"rev-vdW-DF2": 1.26, "r²SCAN+rVV10": 1.31, "optB88-vdW": 1.33, "RPBE": 1.41, "range": "0.15 eV, 11% of their mean size (0.07 eV without RPBE)"}, "reaction_energy_eV": {"rev-vdW-DF2": 0.51, "r²SCAN+rVV10": 0.53, "optB88-vdW": 0.53, "RPBE": 0.85, "range": "0.34 eV, 56% of their mean size (0.02 eV without RPBE)", "signs": "agree"}, "rates": {"about": "By transition-state theory, at kT/h over the highest in free energy of the top and the two sides, with no tunnelling, diffusion or count of equivalent paths. Where two fragments meet, a constant is per site, and is to be multiplied by both coverages. The adsorbate's atoms vibrate harmonically on a rigid slab, with imaginary modes and those under 50 cm⁻¹ raised to that, which understates the entropy of what is loosely bound.", "°C": [200, 300, 400], "forward": {"rev-vdW-DF2_zero_point_change_to_the_top_eV": -0.18, "rev-vdW-DF2_prefactor_over_the_top_at_300_°C_per_s": "5.2e+12", "log10_rate_constant_per_s": {"rev-vdW-DF2": [1.1, 3.2, 4.7], "r²SCAN+rVV10": [0.6, 2.8, 4.3], "optB88-vdW": [0.4, 2.6, 4.2], "RPBE": [-0.5, 1.9, 3.5], "range": [1.6, 1.3, 1.2], "range_without_RPBE": [0.7, 0.6, 0.5]}}, "backward": {"rev-vdW-DF2_zero_point_change_to_the_top_eV": -0.02, "rev-vdW-DF2_prefactor_over_the_top_at_300_°C_per_s": "6.8e+13", "log10_rate_constant_per_s": {"rev-vdW-DF2": [5.9, 7.4, 8.4], "r²SCAN+rVV10": [5.6, 7.1, 8.2], "optB88-vdW": [5.5, 7.0, 8.1], "RPBE": [8.0, 9.1, 9.9], "range": [2.5, 2.1, 1.8], "range_without_RPBE": [0.4, 0.4, 0.3]}}}, "in_rev-vdW-DF2": {"apart": {"CH3CHCH3*": "C to 1 Al", "CH3CHCH2*": "C to 1 Al (×2)", "H*": "H to 2 Al and 1 Ti"}, "along_the_path": {"before": {"eV_against_the_top_on_the_structures_mesh": -1.28, "parting_C7–H10_Å": 1.1, "bonded": "C to 1 Al"}, "top": {"eV_against_the_top_on_the_structures_mesh": 0.0, "parting_C7–H10_Å": 1.58, "bonded": "C to 1 Al (×2); H to 1 Al and 1 Ti"}, "after": {"eV_against_the_top_on_the_structures_mesh": -0.71, "parting_C7–H10_Å": 2.92, "bonded": "H to 2 Al and 1 Ti"}}, "at_the_top": {"bonds_to_the_slab_Å": {"C5–Al(s)": [2.18], "C7–Al(s)": [2.48], "H10–Al(s)": [1.95], "H10–Ti(s)": [2.05]}, "own_bonds_Å": {"C1–C5": 1.51, "C5–C7": 1.42}, "bader_charge_e": -0.78, "bader_charges_e": {"C1": 0.03, "C5": -0.38, "C7": -0.1}, "work_function_eV": {"clean": 4.3, "with_it": 3.99}, "d_band_centre_of_the_bonded_atoms_when_clean_eV": 1.23, "largest_move_of_a_slab_atom_Å": 0.2, "wavenumbers_cm-1": "925i 63 71 100 166 192 284 340 391 416 794 852 893 971 991 1027 1129 1157 1237 1351 1366 1416 1429 1456 2903 2960 2981 2995 3024 3087", "structure_Å": "C1 0.00 0.00 2.98; H2 1.03 0.30 2.74; H3 -0.10 -0.02 4.08; H4 -0.13 -1.03 2.62; C5 -1.01 0.95 2.37; H6 -2.05 0.72 2.57; C7 -0.71 2.33 2.19; H8 -1.52 3.06 2.22; H9 0.27 2.71 2.47; H10 -0.38 2.66 0.68; Al(s) -1.06 0.91 0.18; Ti(s) 0.25 3.12 -1.22"}}, "run_times": ["a search for a fragment's poses with the learned potential PET-MAD (94 atoms): 673 s on 16 vCPUs (Intel Xeon).", "a search for a step's saddles with the learned potential PET-MAD (94 atoms): 1,309 s on 16 vCPUs (AMD EPYC).", "rev-vdW-DF2 search for a saddle and its ends in our DFT code, with the learned potential PET-MAD choosing the steps, 2 runs (94 atoms): 457 to 727 s each on 16 vCPUs (AMD EPYC, Intel Xeon).", "rev-vdW-DF2 relaxation of a slab in our DFT code (84 atoms): 22 s on 16 vCPUs (AMD EPYC).", "rev-vdW-DF2 single point on a slab in our DFT code, with a search for lower electronic states, 3 runs (84 to 94 atoms): 16 to 228 s each on 16 vCPUs (AMD EPYC).", "r²SCAN+rVV10 single point on a slab in our DFT code, with a search for lower electronic states, 2 runs (84 to 94 atoms): 87 to 242 s each on 16 vCPUs (AMD EPYC).", "optB88-vdW single point on a slab in our DFT code, with a search for lower electronic states, 2 runs (84 to 94 atoms): 23 to 43 s each on 16 vCPUs (AMD EPYC).", "RPBE single point on a slab in our DFT code, with a search for lower electronic states, 2 runs (84 to 94 atoms): 21 to 28 s each on 16 vCPUs (AMD EPYC).", "searches for saddles and their ends with a learned potential, and not DFT (94 atoms): 17 s on one shared H100.", "rev-vdW-DF2 force constants of an adsorbate by finite differences in our DFT code, 2 runs (94 atoms): 638 to 715 s each on 16 vCPUs (Intel Xeon)."]}